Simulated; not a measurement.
{"formula": "Sr2VO4", "space_group": "P2_1/c", "property": "lattice thermal conductivity", "of": {"temperature_K": 600}, "method": {"name": "the phonons' Boltzmann equation with three-phonon, four-phonon and isotope scattering but none by spins, and wave-like tunnelling between branches, on forces from r²SCAN+U", "program": "The DFT code, phono3py 4.13 and FourPhonon 1.3, with our own scripts for the force constants", "known_error": "In our tests near 300 K, some in PBEsol, crystals that were too anharmonic for this method or had imaginary modes came out at 0.3 to 4 times the measured value."}, "notes": ["The crystal is taken as perfectly ordered, and any mixing of its elements on one kind of site, as in a solid solution, would usually lower the conductivity, and greatly if their masses differ widely.", "The forces are those of the antiferromagnetic state that was calculated, at 0 K. Heat that the spins carry is left out, and so is their scattering of phonons. That scattering would lower the lattice's part, above all where the spins are disordered. In our test at 300 K, MnF₂, MnO and MnTe, and NiO and Fe₂O₃ with a U, came out at 0.7 to 1.4 times their measured conductivities, but Cr₂O₃ at 3.4 times.", "An element's sites are numbered in the order in which the structure lists them.", "Wavevectors q are in the reciprocal axes of the conventional cell.", "The remaining notes are on the crystal's structure and ground state.", "r²SCAN+U can choose the wrong magnetic order, or give one to a crystal that really has none.", "A U can give moments to a compound with one d electron that really has none, as it does the metal SrVO₃, and VO₂, whose ions really pair."], "caution": "Some of these results are doubtful; see the notes after them.", "values": {"conductivity_W_per_m_K": null}, "structure": {"cell": {"a": 5.978, "b": 7.307, "c": 10.887, "beta": 116.88}, "sites": [["Sr", "4e", 0.012, 0.0061, 0.2996], ["Sr", "4e", 0.2965, 0.6536, 0.568], ["V", "4e", 0.3513, 0.218, 0.5835], ["O", "4e", 0.1404, 0.1641, 0.1332], ["O", "4e", 0.2694, 0.5148, 0.0719], ["O", "4e", 0.2783, 0.1619, 0.9249], ["O", "4e", 0.3159, 0.7398, 0.814]], "relaxed_in": "r²SCAN+U (U = 1 eV on V)", "starting_structure": "a guess, made by putting other elements into another crystal's structure, and relaxing or resizing it with learned potentials"}, "ground_state": {"method": "r²SCAN+U", "program": "dft", "energy_above_hull_meV_per_atom": 20, "magnetic_order": "antiferromagnetic", "kind_of_order_is_decided_in_this_method": false}, "notes_on_the_results": {"notes": ["The conductivity isn't settled, since at 600 K the calculated widths of its phonons are on average 8.4% of their frequencies, and we trust this perturbation theory only up to 8%. The fitted force constants give no imaginary phonon.", "The solution itself came to 1.25 W/(m K), as a mean over directions. That and the figures below may be far off, and count as no values. In our tests, crystals that were too anharmonic mostly came out at 0.4 to 0.9 times their measured conductivities, but CuI at 4 times. The force constants were fitted to the forces in 70 randomly displaced supercells, with Born charges found by perturbation theory with PBEsol+U, on the crystal as relaxed in that, with a U of 2.4 eV on V.", "By direction, the solution came to 1.25 W/(m K) along a, 1.39 along b and 1.23 along c, and its principal values are 1.04, 1.32 and 1.39. The lowest lies 29° from the normal to a and b.", "The heat capacity is 2.57 MJ/(m³ K). In displacements as large as classical thermal motion's, the cubic forces are 27% of the harmonic ones. The strongest bonds set that figure, which says little of a loosely held atom. Over all the modes, most of which carry little heat, the phonons' widths are on average 8.4% of their frequencies. Four-phonon collisions make 16% of the scattering of those that carry the heat.", "Half of the heat is carried by phonons below 51 cm⁻¹, and nine tenths below 221, in a spectrum that reaches 814 and whose widest gap runs from 407 to 607. Half is carried by free paths of over 6.9 nm, in modes that hold 0.52% of the heat capacity. Half is carried by phonons that are faster than 2.6 km/s, and half by those that live longer than 2.1 ps. These medians follow whichever modes still carry the heat, so more scattering can raise them.", "By frequency, in steps of 50 cm⁻¹ from zero, the shares of the heat are 48, 29, 8, 4, 2, 1, 1 and 2%, with 4% above 400. By branch, counted from the lowest at each wavevector, the first 6 carry 21, 23, 22, 3, 4 and 1%, and the other 78 together 25%.", "These are the 8 modes with the largest shares of the heat on this mesh of 245 wavevectors, each with its number of equivalent wavevectors, its frequency, speed and lifetime, and their joint share: branch 3 at q = (0, 0, 1/5), ×2, 36 cm⁻¹, 5.1 km/s, 6.3 ps, 3.5%; branch 3 at q = (1/7, 0, −1/5), ×2, 48 cm⁻¹, 5.4 km/s, 4.6 ps, 3.4%; branch 3 at q = (0, 1/7, 1/5), ×4, 51 cm⁻¹, 5.2 km/s, 2.9 ps, 2.8%; branch 3 at q = (0, 1/7, 0), ×2, 40 cm⁻¹, 5.9 km/s, 3.8 ps, 2.7%; branch 3 at q = (1/7, 0, 0), ×2, 46 cm⁻¹, 4.7 km/s, 4.7 ps, 2.6%; branch 2 at q = (0, 0, 1/5), ×2, 22 cm⁻¹, 3.2 km/s, 12 ps, 2.6%; branch 3 at q = (1/7, 1/7, −1/5), ×4, 59 cm⁻¹, 5.2 km/s, 2.1 ps, 2.3%; branch 2 at q = (0, 1/7, 0), ×2, 21 cm⁻¹, 3.1 km/s, 11 ps, 2.2%. The modes nearest Γ also stand for the longer waves that the mesh misses, so their shares, and those of the lowest frequencies, depend on the mesh. The four-phonon rates are sampled at random, so the lifetime and share of a mode that is scattered mostly that way can be far off.", "It would be 11% higher without four-phonon scattering, the same with one isotope of each element, and the same by relaxation times, which treat every collision as resisting the flow. Tunnelling between modes gives 49% of it, or 0.61 W/(m K), which is left out of the shares of the heat above. Our own correction for the longest sound waves, which phono3py's mesh samples poorly, gives 9% of the conductivity. In grains of 100 nm, whose walls scatter every phonon, it is 1.18 W/(m K), or 94% as much. That includes 0.61 W/(m K) of tunnelling, which was calculated again with the walls' scattering added to the modes' widths. Of the heat in those grains, tunnelling aside, half is carried below 55 cm⁻¹ and nine tenths below 254, and the lowest three branches carry 63%. With tunnelling, the conductivity within such a grain is 1.18 W/(m K) along a, 1.33 along b and 1.15 along c. Tunnelling isn't calculated again for the mean values without four-phonon scattering and with one isotope of each element, but is held at 0.61 W/(m K).", "By the fitted force constants, the lowest optical mode at Γ is 72 cm⁻¹, with 71% of its kinetic energy on Sr (40% on Sr1 and 31% on Sr2), 15% on O and 14% on V; and the lowest mode of the waves that double the cell, at q = (0, 0, 1/2), is 44 cm⁻¹, moving the atoms mostly along b, with 62% of its kinetic energy on Sr (31% on Sr2 and 30% on Sr1), 21% on O and 18% on V. A mode can be low because its atoms are heavy, so these shares needn't show which atom is held most loosely.", "At 600 K its phonons are strongly damped. Heat then also shifts their frequencies, which is left out, and can change the value by a third or more.", "A separate calculation of its harmonic spectrum, by frozen waves, found no imaginary mode at its own wavevectors.", "The remaining notes are on the crystal's structure and ground state.", "Another structure of this formula, a measured one (COD 1008477) in space group I4/mmm, lies 20 meV per atom below the crystal.", "The magnetic order is undecided, since the lowest states are too close to rank with confidence.", "The gap depends on the order: in r²SCAN+U and on the same k-points, another state, with a net moment of 1.0 μB per formula unit, has a gap that is 0.17 eV narrower."]}, "run_times": {"this_property": ["Drawing of randomly displaced supercells: 2 s on 4 vCPUs (AMD EPYC).", "r²SCAN+U single point, 74 runs (spin-polarised): from 43 s (84 atoms, 2×2×2 k-mesh) to 18 min (140 atoms, 2×2×2 k-mesh) on 16 vCPUs, summing to 5.6 h.", "PBEsol+U single point, 2 runs (28 atoms, 24 k-points, spin-polarised): 50 to 60 s each on 4 vCPUs (Intel Xeon).", "PBEsol+U single point (28 atoms, 90 k-points, spin-polarised): 31 s on 16 vCPUs (Intel Xeon).", "PBEsol+U search for the lowest filling of the orbitals (28 atoms, 6 k-points, spin-polarised, light settings): 3.5 min on 4 vCPUs (Intel Xeon).", "PBEsol+U relaxation (28 atoms, 24 k-points, spin-polarised, 6 steps): 47 s on 16 vCPUs (Intel Xeon).", "PBEsol+U single point with band energies, 3 runs (28 atoms, 90 k-points, spin-polarised): from 49 s (bands at 23 k-points) to 2.3 min (bands at 82 k-points) on 16 vCPUs (Intel Xeon), summing to 4.1 min.", "PBEsol+U DFPT permittivity and Born charges with their ground state (28 atoms, 72 k-points, further k-points of its own for the field's response, spin-polarised): 6.0 min on 16 vCPUs (Intel Xeon).", "phono3py and FourPhonon, phonon Boltzmann transport with three-phonon scattering and randomly sampled four-phonon processes, after a fit of force constants to given forces (28 atoms, 245 three-phonon q-points): 8.9 min on 16 vCPUs (AMD EPYC).", "Together these used 96 vCPU-hours."]}}